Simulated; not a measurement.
{"formula": "BaMoO4", "space_group": "I4_1/a", "property": "vacancy", "of": {"defect": "Mo vacancy", "charge": 0}, "method": {"name": "r²SCAN supercell, relaxed in a fixed cell", "program": "dft", "known_error": "In 25 pure metals the vacancy's energy was 0.3 eV from the measured one on average and up to 1.1 eV off, and five vacancies other than O's in compounds with a gap were 0.2 to 1.1 eV too low; no alloy or metallic compound was checked, and of magnetic compounds only two oxides, whose O vacancies were 0.3 and 0.9 eV too high."}, "notes": ["Those differ slightly, which adds to the error of any difference between the runs, and can by itself fail a check.", "It is in a supercell of 60 atoms that repeats every 10.9 Å.", "In the compound the chemical potential of Mo is at most its element's, and wherever it is lower, the vacancy costs less by as much.", "Only the neutral defect was calculated, though in a crystal with a gap a charged one may cost less.", "The remaining notes are on the crystal's structure and ground state.", "In a wide-gap oxide of Ti, V, Nb, Ta, Mo or W, the gap in r²SCAN is typically 0 to 15% below the measured edge of absorption, by our tests."], "caution": "The crystal's structure or ground state is in some doubt; see the notes after the results.", "values": {"formation_energy_with_its_atom_put_in_its_element_eV": 12.05, "the_same_with_no_atom_moved_eV": 18.24, "element_as": "bcc Mo (space group Im-3m)", "change_of_net_moment_muB": null}, "structure": {"origin_choice": 2, "cell": {"a": 5.616, "c": 12.758}, "sites": [["Ba", "4a", 0, 0.25, 0.125], ["Mo", "4b", 0, 0.25, 0.625], ["O", "16f", 0.1208, 0.0177, 0.7025]], "relaxed_in": "r²SCAN", "starting_structure": "a measured one from the Crystallography Open Database"}, "ground_state": {"method": "r²SCAN", "program": "dft", "energy_above_hull_meV_per_atom": 0, "magnetic_order": "none"}, "notes_on_the_results": {"notes": ["Relaxing moves the nearest atoms: 4 O by between 0.44 Å inwards and 0.34 Å outwards. That counts only the distance from the site, and the whole move is up to 3.07 Å. The distances that shorten by 0.4 Å or more, to under 3.6 Å, are 1 Ba–O from 4.87 to 2.71 Å, 2 Ba–O from 4.74 to 2.77 Å, 2 O–O from 2.87 to 1.33 Å, 1 Ba–O from 5.48 to 3.10 Å, 1 Ba–O from 4.71 to 3.25 Å, 1 O–O from 4.18 to 2.68 Å and 5 more, which may include new bonds.", "It has a moment of 2.00 μB. A state with opposed spins on its separate groups of O may lie as low, so its moment is unsure. The crystal's gap in r²SCAN is 4.51 eV, and the vacancy leaves 2.0 electrons in it, about 1.1 eV above the valence band, and 2.0 electrons in it, about 2.0 eV above the valence band, and 2.0 electrons in it, about 2.4 eV above the valence band, and 2.0 empty states in it, about 3.6 eV above the valence band.", "One Ba lies 7.0 Å away, about as far as the supercell reaches, yet its bond to one O, which is 4.3 Å from the defect, goes from 2.79 to 2.92 Å. So the distortion may be that of the defect and its copies together, and a lone one's may differ. A learned potential (PET-OMat) gave DFT its first guess. It also pushed the atoms around this vacancy to look for other minima, and the lowest that it reached in that way led DFT to a higher form. Four further starting structures for DFT had a new bond or two between the vacancy's anions. Those gave no clearly lower form. The lowest form with a new pair of O that had no moment was also relaxed with spin started on those atoms. That gave the lowest form. Such a search can miss a still lower form. Also relaxed: the same site from a pushed guess, 0.36 eV higher (its largest move is O's 3.19 Å, its shortest new contact is O–O at 1.33 Å and its highest filled level lies about 2.7 eV above the valence band); the same site from a starting structure with bonded anions, 0.42 eV higher (its largest move is O's 1.79 Å, its shortest new contact is O–O at 1.43 Å and its highest filled level lies about 2.1 eV above the valence band); the same site from a starting structure with bonded anions, 0.49 eV higher (its largest move is O's 1.04 Å, its shortest new contact is O–O at 1.32 Å and its highest filled level lies about 2.8 eV above the valence band); the same site from a starting structure with bonded anions, 1.12 eV higher; the same site from the undistorted crystal, 4.94 eV higher. Part of that comparison is only on the relaxation's coarser k-points.", "The remaining notes are on the crystal's structure and ground state.", "Learned potentials relaxed some other structures of this formula and put them higher, and DFT didn't calculate them, so one may still be lower."]}, "run_times": {"this_property": ["The learned potential PET-OMat, relaxations of a supercell with a vacancy (59 atoms, 1 defect position): 1.9 min on 16 vCPUs (AMD EPYC).", "r²SCAN relaxation in a fixed cell, 10 runs (59 atoms, 2×2×2 k-mesh): from 31 s (spin-polarised, 6 steps) to 7.6 min (spin-polarised, 21 steps) on 16 vCPUs, summing to 16 min.", "r²SCAN relaxation in a fixed cell (60 atoms, 2×2×2 k-mesh, 6 steps): 2.7 min on 4 vCPUs (Intel Xeon).", "r²SCAN single point, 18 runs (59 atoms): from 16 s (2×2×2 k-mesh, spin-polarised) to 4.7 min (3×3×3 k-mesh, spin-polarised) on 16 vCPUs, summing to 13 min.", "r²SCAN single point, 8 runs: from 6 s (12 atoms, 40 k-points) to 4.2 min (59 atoms, 2×2×2 k-mesh, spin-polarised) on 4 vCPUs, summing to 15 min.", "r²SCAN single point (59 atoms, 2×2×2 k-mesh, spin-polarised): 21 min on 4 vCPUs (Intel Xeon).", "Together these used 11 vCPU-hours.", "Its runs, timed or not, include those on the perfect crystal, but not any shared ones behind its element's energy."]}}